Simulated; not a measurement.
{"formula": "Mg3Ga2Al3", "space_group": "P6_3/mmc", "property": "electric field gradients and quadrupole couplings", "method": {"name": "r²SCAN", "program": "dft", "known_error": "In our tests on 74 crystals, 83 quadrupole couplings of various elements lay typically 10% from the measured ones, and within 25% four times in five, though small ones can be far off."}, "notes": ["The gradients are for atoms at rest. Vzz is the tensor's principal value of largest size. A coupling is the size of eQVzz/h, for the isotope's tabulated quadrupole moment Q (Stone, IAEA, INDC(NDS)-0833, 2021). A site's number counts its element's sites in the structure's order."], "caution": "Some of these results are doubtful; see the notes after them.", "structure": {"cell": {"a": 5.324, "c": 12.564}, "sites": [["Mg", "2a", 0, 0, 0], ["Mg", "4f", "1/3", "2/3", 0.1302], ["Ga", "4f", "1/3", "2/3", 0.58], ["Al", "6h", 0.8368, 0.6736, 0.25]], "relaxed_in": "r²SCAN", "starting_structure": "a guess, made by putting other elements into another crystal's structure, and relaxing or resizing it with learned potentials"}, "values": {"sites": {"Mg1": {"Vzz_1e21_V_per_m2": 0.36, "asymmetry": 0.0, "isotope": "25Mg", "quadrupole_coupling_size_MHz": 1.76, "highest_NQR_line_MHz": 0.527}, "Mg2": {"Vzz_1e21_V_per_m2": -1.04, "asymmetry": 0.0, "isotope": "25Mg", "quadrupole_coupling_size_MHz": 4.98, "highest_NQR_line_MHz": 1.49}, "Ga": {"Vzz_1e21_V_per_m2": -6.03, "asymmetry": 0.0, "isotope": "69Ga", "quadrupole_coupling_size_MHz": 24.9, "highest_NQR_line_MHz": 12.5}, "Al": {"Vzz_1e21_V_per_m2": -0.77, "asymmetry": 0.5, "Vzz_axis": "at right angles to c", "isotope": "27Al", "quadrupole_coupling_size_MHz": 2.72, "highest_NQR_line_MHz": 0.781}}}, "ground_state": {"method": "r²SCAN", "program": "dft", "energy_above_hull_meV_per_atom": 81, "magnetic_order": "none"}, "notes_on_the_results": {"notes": ["At Al, a coarser mesh of k-points changes the gradient by 9%.", "By Löwdin's projections, Al's p orbital along the axis of Vzz holds 0.71 electrons, and the two across it 0.90 each on average. These counts move charge from anions to cations, so they compare only between sites with like neighbours, and to about 0.03 electron. In our tests an imbalance of under 0.2 electron followed the gradient poorly.", "At Mg1, Mg2 and Ga, a coarser mesh of k-points may change the gradient by up to a quarter, or by 0.04 × 10²¹ V/m² where it is small."]}, "run_times": {"this_property": ["r²SCAN single point with electric field gradients (16 atoms, 720 k-points): 11 s on 16 vCPUs (AMD EPYC).", "r²SCAN single point with electric field gradients (16 atoms, 400 k-points): 20 s on 4 vCPUs (AMD EPYC).", "r²SCAN single point (16 atoms, 400 k-points): 28 s on 4 vCPUs (AMD EPYC).", "Together these used 6.1 vCPU-minutes."]}}